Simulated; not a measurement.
{"formula": "Ba7SrTi8O24", "space_group": "I4mm", "property": "barrier to an ion's migration", "of": {"ion": "Ba", "charge": 2, "mechanism": "vacancy", "path": "the easiest"}, "method": {"name": "HSE06 in a supercell, on paths from nudged elastic bands in the learned potential PET-MAD", "program": "The DFT code, with UPET 0.3.1 and ASE 3.30 for the paths"}, "notes": ["The barrier is the least energy, above the lowest form of one isolated vacancy, at which the hops that were found join into an endless path. The energy to make the vacancy, its binding to other defects, and zero-point motion are left out.", "The supercell has 80 atoms and repeats every 9.9 Å, with the crystal's lattice held. The vacancy is made by removing Ba²⁺, against a uniform background charge, so no polaron goes with it. The lattice is r²SCAN's, and HSE06's own could give another barrier. The potential has no notion of charge, so its own energies may be those of another charge.", "The potential's own values and the size corrections come from structures that the learned potential PET-MAD relaxed and DFT didn't. The potential was trained on r²SCAN, and has no notion of charge.", "Each energy has its own size correction, for the strain between the defect and its periodic copies, which the potential finds in a cell of 320 atoms. By a sum over point charges, the charge's interaction with its copies makes the barrier too high by about 0.6 eV divided by the static permittivity, which wasn't calculated.", "HSE06 samples the supercell's whole zone with one special k-point.", "An element's sites are numbered in the order in which the structure lists them.", "Fixed settings of the search for hops, unless a run says otherwise: BFGS relaxes the defect's forms to 0.015 eV/Å or for 150 steps, whichever comes first. A band starts with 5 to 9 images between its ends, and has springs of 1 eV/Å² and the improved tangent. FIRE moves it to 0.3 eV/Å or for 25 steps, and then, with its top image climbing and looser limits for the others, to 0.04 eV/Å or for 80 steps. A band that passes a resting place is split there. A top image that hasn't settled is then moved on its own, by BFGS. A hop is given up if its ends relax to other places, if over 0.12 eV/Å is left on its top image, or if an atom jumps over 2.2 Å between images. In a larger cell BFGS relaxes each form and saddle to 0.01 eV/Å or for 110 steps, with a saddle kept from moving along its band. Any band still running 120 minutes into the search is stopped, and so is any relaxation at 180 minutes.", "Fixed settings of DFT's correction of a hop: it takes up to 10 quasi-Newton steps, which start from the potential's force constants and move no atom over 0.2 Å. They end once the next is predicted to change the energy by under 0.02 eV, or 0.06 after the last that is allowed, and that change is added. A saddle whose first forces reach 0.15 eV/Å (rms) is also tested by a step off it, if any step is left. HSE06 takes its own such steps after the semilocal functional's, from that one's geometry and force constants wherever it has settled the cell.", "The remaining notes are on the crystal's structure and ground state.", "The gap in r²SCAN is typically 20 to 30% too narrow, by our tests."], "caution": "Some of these results are doubtful; see the notes after them.", "structure": {"cell": {"a": 7.928, "c": 16.353}, "sites": [["Ba", "2a", 0, 0, 0], ["Ba", "2a", 0, 0, 0.2486], ["Ba", "2a", 0, 0, 0.4981], ["Ba", "4b", 0, 0.5, 0.2488], ["Ba", "4b", 0, 0.5, 0.499], ["Sr", "2a", 0, 0, 0.7528], ["Ti", "8c", 0.2482, 0.2482, 0.6292], ["Ti", "8c", 0.2489, 0.2489, 0.8774], ["O", "8c", 0.2455, 0.2455, 0.7406], ["O", "8c", 0.2494, 0.2494, 0.9894], ["O", "8d", 0.2466, 0, 0.8671], ["O", "8d", 0.2481, 0, 0.6189], ["O", "8d", 0.251, 0, 0.1201], ["O", "8d", 0.2511, 0, 0.3679]], "relaxed_in": "r²SCAN", "starting_structure": "an ordered model of a disordered alloy, made by putting other elements into a structure from the Materials Project or the Crystallography Open Database and relaxing it with the learned potential PET-OMat"}, "values": {"barrier_eV": 4.01, "path_crosses_the_crystal": "in the ab plane", "hops_calculated_in_DFT": [{"between": "Ba5 and Ba3", "length_Å": 3.96, "direction": "along a", "saddle_above_the_lowest_form_eV": 4.01}, {"between": "Ba2 and Ba4", "length_Å": 3.96, "direction": "along a", "saddle_above_the_lowest_form_eV": 4.06}, {"between": "Ba5 and Ba1", "length_Å": 3.96, "direction": "along a", "saddle_above_the_lowest_form_eV": 4.06}], "energy_above_the_lowest_form_eV": {"Ba2": 0.0, "Ba5": 0.03, "Ba4": 0.06, "Ba3": 0.09, "Ba1": 0.11}, "neighbours_of_the_moving_ion": {"at_the_limiting_saddle": "4 O at 2.36 to 2.49 Å and 4 Ti at 3.02 to 3.20 Å", "nearest_other_atom_there": "O at 3.15 Å", "nearest_O_there_had_they_not_moved": "1.78 to 2.33 Å", "nearest_O_when_it_is_on_its_lattice_site": "12 at 2.79 to 2.91 Å"}, "size_correction_in_the_barrier_eV": -0.09, "by_the_learned_potential_alone": {"barrier_eV": 4.37, "energies_along_the_limiting_hop_without_size_correction_eV": [0.04, 0.64, 2.14, 3.69, 4.46, 3.74, 2.17, 0.67, 0.08], "limiting_hop_bows_by_Å": 0.2}}, "ground_state": {"method": "r²SCAN", "program": "dft", "energy_above_hull_meV_per_atom": 4, "magnetic_order": "none"}, "notes_on_the_results": {"notes": ["In PET-MAD the perfect supercell is slightly unstable: relaxed from small random shifts, its atoms end up to 0.08 Å from their sites, and its energy falls by 1.0 meV per atom, or 0.08 eV in all. The hops are those of the distorted supercell, with one of each kind standing for the rest.", "As the potential relaxes it, without DFT, the vacancy is lowest at Ba2. It is 0.03 eV higher at Ba4, 0.03 eV higher at Ba5, 0.08 eV higher at Ba3 and 0.10 eV higher at Ba1.", "For comparison, r²SCAN by the DFT code puts the limiting saddle 4.30 eV above the same form of the vacancy, with the same correction for the cell's size, where HSE06 has 4.01.", "On the vacancy as r²SCAN had relaxed it, HSE06 found forces of 0.17 eV/Å (rms), and took 1 step, which moved atoms by up to 0.02 Å. On the saddle as r²SCAN had relaxed it, HSE06 found forces of 0.18 eV/Å (rms), and took 1 step, which moved atoms by up to 0.04 Å.", "The potential's own barrier is rough, as any over 3 eV is, since a potential learns few cells that are so squeezed.", "In the supercell the potential has 4.46 eV for the saddle that limits its own easiest path, and on the same structures, with no atom moved, a second potential, PET-OMat, has 4.46 eV.", "The search follows a limited number of forms and hops, and can miss a lower path. Of 16 candidate hops, 3 were followed to a saddle."]}, "run_times": {"this_property": ["HSE06 single point, 21 runs: from 17 s (40 atoms, 4 k-points) to 76 s (79 atoms, 1 k-point, charged cell) on 16 vCPUs, summing to 17 min.", "r²SCAN single point, 17 runs: from 13 s (40 atoms, 4 k-points) to 42 s (79 atoms, 1 k-point, charged cell) on 4 vCPUs (AMD EPYC), summing to 7.9 min.", "The learned potential PET-MAD, relaxations and nudged elastic bands for a vacancy's hops (79 atoms, at least 3 paths, minima and saddles relaxed again with 319 atoms): 7.2 min on 16 vCPUs (AMD EPYC).", "The learned potential PET-MAD, finite-difference Hessian to precondition DFT's steps, 8 runs (79 atoms): 80 s to 1.9 min each on 4 vCPUs (AMD EPYC), summing to 13 min.", "Together these used 7.9 vCPU-hours."]}}